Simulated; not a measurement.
{"material": "Pm-3m HoMg(110) on P6/mmm ScB₂(10-11)", "family": "joints between two conductors", "design": {"substrate": "ScB2", "film": "HoMg", "fit": 1}, "method": "One abrupt interface between two stoichiometric slabs in vacuum, at 0 K, with the film strained to the substrate. Indices are on the axes of each space group's standard setting. Each crystal was relaxed beforehand in r²SCAN+rVV10 in VASP. The learned potential PET-MAD ranked its faces and endings, and with D3 chose the arrangement, and but for magnetic metals and some other magnets set the film's thinning and inner displacements and each slab's far face, which DFT holds as they are. r²SCAN+rVV10 in our DFT code (PAW, 480 eV, dipole correction) relaxed up to 6 Å on each side of the interface, and the same atoms of each slab alone, for up to three pairs of endings. The values are those of the pair with the highest work of separation less the cost of its two cuts, which is the potential's less what the bare slabs gain in DFT.", "check_against_measurements": {"summary": "The works were compared with published values for 30 pairs. The 6 pairs of solid elements, whose values rest on estimated surface energies, were 0.27 J/m² off (root mean square), but the 24 of a metal on a carbide, nitride or boride, mostly measured as liquid drops and then raised by 28% (the median by which the solid metals' calculated surface energies exceed their liquids' measured surface tensions), were 1.3 J/m² too high on average, and their differences hardly beat predicting none (1.15 against 1.26 J/m²). The work functions of 41 faces, nearly all of elements, were 0.31 eV off, and 0.11 eV too low on average. Works between other compounds, and the distance, are unchecked. About a fifth of the library was added after this comparison: most of its magnets, ordered alloys and semimetals, every crystal of over 24 atoms, and those with Pr, Nd or a noble gas.", "properties": {"work of separation": {"bar": "missed, with an error in a change of 1.18 J/m², against a bar of 0.45 and 1.44 for predicting no change", "least_change_taken_as_resolved": "1.45 J/m²"}, "contact potential": {"bar": "missed, with an error in a change of 0.41 eV, against a bar of 0.30 and 0.82 for predicting no change", "least_change_taken_as_resolved": "0.45 eV"}}}, "known_limit": "Where our DFT code holds a lanthanide's 4f shell in the core, it uses pslibrary's PAW files with an added f projector. That projector was set by agreement with VASP, so a repeat in VASP isn't wholly independent.", "warnings": ["The 4f electrons of Ho are held in the core, as for a trivalent atom, by pslibrary's PAW files with an added f projector that was set by agreement with VASP.", "Nothing tests how far the two crystals would react in time, or whether this interface could be grown. Other faces, endings or oxygen contents can give very different values."], "substrate": {"formula": "ScB2", "space_group": "P6/mmm", "lattice_lengths_A": [3.143, 3.143, 3.53], "face": "(10-11)", "cells_in_the_ending": 1, "outer_planes_before_relaxing": "B, Sc at 0.4 Å, B at 0.7 Å, B at 2.2 Å", "on_the_relaxed_bare_face": "each element's outermost atom lies at a depth of 0.0 Å for B and 0.1 Å for Sc", "bare_work_function_eV": 3.81}, "film": {"formula": "HoMg", "space_group": "Pm-3m", "lattice_lengths_A": [3.764, 3.764, 3.764], "face": "(110)", "cells_in_the_ending": 1, "outer_planes_before_relaxing": "HoMg, HoMg at 2.7 Å", "on_the_relaxed_bare_face": "each element's outermost atom lies at a depth of 0.0 Å for Mg and 0.2 Å for Ho", "note": "The lattice lengths are the unstrained crystal's, and the bare levels the strained film's.", "bare_work_function_eV": 3.65}, "fit": "4 cells of HoMg(110) on 6 of ScB₂(10-11), with [1-1-2] along [1-210], in 84.1 Å² and 148 atoms; the film is strained by +2.6% and +2.3% in the plane and −1.0% along its normal", "values": {"work_of_separation_J_per_m2": 2.5, "shortest_distance_across_A": 2.4, "contact_potential_eV": -0.16}, "standard_errors": {}, "definitions": {"work_of_separation_J_per_m2": "The energy to part the interface into two relaxed slabs, with the film still strained.", "shortest_distance_across_A": "The shortest distance between an atom of the substrate and one of the film.", "contact_potential_eV": "The film's work function less the substrate's, on the bare faces that join."}, "search": ["the learned potential PET-MAD, with D3's dispersion, relaxed 32 placings, and has a work of separation of 2.61 J/m² for this one", "ScB₂ ends, before relaxing and in one cell of its face, in B, Sc at 0.4 Å, B at 0.7 Å, B at 2.2 Å", "HoMg ends, before relaxing and in one cell of its face, in HoMg, HoMg at 2.7 Å", "the potential has no spin, and was given Y in place of Ho"], "other_endings": [], "bonding": "shortest distance across 2.40 Å (Mg–B, the film's atom first); contacts within 1.17 times their covalent radii and 0.7 Å of both atoms' shortest: Mg–B 5.9 per nm² at 2.40–2.62 Å, Ho–B 14.3 per nm² at 2.49–2.95 Å, Mg–Sc 5.9 per nm² at 2.94–3.58 Å, Ho–Sc 7.1 per nm² at 3.03–3.24 Å", "structure": {"cell_A": [[-9.43, 0.0, 0.0], [-3.143, -8.915, 0.0], [0.0, 0.0, 38.4]], "symbols": "B Sc B B Sc B B Sc B B Sc B B Sc B B Sc B B Sc B B Sc B B Sc B B Sc B B Sc B B Sc B B Sc B B Sc B B Sc B B Sc B B Sc B B Sc B B Sc B B Sc B B Sc B B Sc B B Sc B B Sc B B Sc B B Sc B B Sc B B Sc B B Sc B B Sc B B Sc B B Sc B B Sc B B Sc B B Sc B B Sc B Ho Mg Ho Mg Ho Mg Ho Mg Ho Mg Ho Mg Ho Mg Ho Mg Ho Mg Ho Mg Ho Mg Ho Mg Ho Mg Ho Mg Ho Mg Ho Mg Ho Mg Ho Mg Ho Mg Ho Mg", "substrate_atoms": 108, "positions_from_the_learned_potential_A": [[-7.86, -1.92, 7.17], [-6.29, -3.83, 7.26], [-6.28, -1.36, 7.63], [-6.29, -0.19, 9.1], [-7.86, -2.16, 9.52], [-6.29, -4.12, 9.81], [-6.29, -3.03, 11.27], [-6.29, -0.52, 11.62], [-7.86, -2.48, 11.97], [-7.86, -1.37, 13.41], [-6.29, -3.33, 13.76], [-6.28, -0.83, 14.12], [-7.87, -4.18, 15.55], [-7.87, -1.68, 15.9], [-6.31, -3.64, 16.27], [-6.33, -2.51, 17.75], [-7.9, -4.42, 18.03], [-7.92, -1.92, 18.36], [-4.71, -1.92, 7.17], [-3.14, -3.83, 7.26], [-3.14, -1.36, 7.63], [-3.14, -0.19, 9.1], [-4.71, -2.16, 9.52], [-3.14, -4.12, 9.81], [-3.14, -3.03, 11.27], [-3.14, -0.52, 11.62], [-4.71, -2.48, 11.97], [-4.71, -1.37, 13.41], [-3.15, -3.33, 13.76], [-3.15, -0.83, 14.12], [-4.72, -4.19, 15.54], [-4.72, -1.69, 15.93], [-3.16, -3.65, 16.24], [-3.18, -2.6, 17.74], [-4.77, -4.51, 17.98], [-4.72, -2.04, 18.43], [-9.43, -6.38, 7.17], [-7.86, -8.29, 7.26], [-7.85, -5.81, 7.63], [-7.86, -4.64, 9.1], [-9.43, -6.62, 9.52], [-7.86, -8.57, 9.81], [-7.86, -7.49, 11.27], [-7.86, -4.97, 11.62], [-9.43, -6.94, 11.97], [-9.43, -5.83, 13.41], [-7.86, -7.79, 13.77], [-7.86, -5.28, 14.12], [-9.42, -8.65, 15.56], [-9.42, -6.15, 15.93], [-7.84, -8.11, 16.28], [-7.82, -6.97, 17.75], [-6.23, -0.03, 18.03], [-9.4, -6.47, 18.46], [-1.57, -1.92, 7.17], [-9.43, -3.83, 7.26], [-9.43, -1.36, 7.63], [-9.43, -0.19, 9.1], [-1.57, -2.16, 9.52], [-9.43, -4.12, 9.81], [-9.43, -3.03, 11.27], [-9.43, -0.52, 11.62], [-1.57, -2.48, 11.97], [-1.57, -1.37, 13.41], [-9.43, -3.33, 13.76], [-9.43, -0.82, 14.11], [-1.58, -4.19, 15.55], [-1.59, -1.69, 15.9], [-9.44, -3.64, 16.26], [-9.47, -2.49, 17.73], [-11.0, -4.49, 18.0], [-1.66, -2.06, 18.35], [-6.28, -6.38, 7.17], [-4.71, -8.29, 7.26], [-4.71, -5.81, 7.63], [-4.71, -4.64, 9.1], [-6.29, -6.62, 9.52], [-4.72, -8.57, 9.81], [-4.71, -7.49, 11.27], [-4.72, -4.97, 11.62], [-6.29, -6.94, 11.97], [-6.29, -5.83, 13.41], [-4.72, -7.79, 13.76], [-4.72, -5.28, 14.11], [-6.28, -8.65, 15.56], [-6.29, -6.14, 15.88], [-4.72, -8.1, 16.25], [-4.69, -6.98, 17.67], [-3.09, -0.02, 18.08], [-6.23, -6.45, 18.3], [-3.14, -6.38, 7.17], [-11.0, -8.29, 7.26], [-11.0, -5.81, 7.63], [-11.0, -4.64, 9.1], [-3.14, -6.62, 9.52], [-11.0, -8.57, 9.81], [-11.0, -7.49, 11.27], [-11.0, -4.97, 11.62], [-3.14, -6.94, 11.97], [-3.14, -5.83, 13.41], [-11.0, -7.79, 13.76], [-11.0, -5.28, 14.12], [-3.13, -8.64, 15.53], [-3.13, -6.15, 15.9], [-10.98, -8.1, 16.25], [-10.96, -7.01, 17.77], [-3.15, -8.9, 17.95], [-3.09, -6.44, 18.35], [-0.85, -1.48, 31.06], [-3.99, -7.05, 31.23], [-5.57, -8.15, 28.58], [-8.71, -0.35, 28.49], [-0.86, -1.46, 25.88], [-4.0, -7.03, 25.88], [-5.61, -8.15, 23.16], [-8.72, -0.3, 23.29], [-9.8, -1.73, 20.47], [-4.48, -6.96, 20.21], [-10.28, -8.16, 31.06], [-10.28, -4.82, 31.23], [-2.43, -5.93, 28.58], [-8.71, -7.04, 28.49], [-10.29, -8.15, 25.88], [-10.29, -4.81, 25.88], [-2.5, -5.86, 23.25], [-8.86, -7.06, 23.2], [-10.83, -7.76, 20.44], [-10.01, -4.83, 20.79], [-7.14, -5.94, 31.06], [-7.13, -2.59, 31.23], [-8.72, -3.7, 28.58], [-5.57, -4.81, 28.49], [-7.14, -5.92, 25.88], [-7.14, -2.58, 25.88], [-8.62, -3.68, 23.29], [-5.55, -4.8, 22.89], [-7.51, -6.35, 20.44], [-6.6, -2.66, 20.29], [-3.99, -3.71, 31.06], [-3.99, -0.36, 31.23], [-5.57, -1.47, 28.58], [-2.43, -2.58, 28.49], [-4.0, -3.69, 25.88], [-4.0, -0.35, 25.88], [-5.62, -1.48, 23.32], [-2.36, -2.5, 23.23], [-3.4, -3.44, 20.42], [-4.33, -0.54, 20.71]], "relaxed_positions_A": [[-7.86, -1.92, 7.17], [-6.29, -3.83, 7.26], [-6.28, -1.36, 7.63], [-6.29, -0.19, 9.1], [-7.86, -2.16, 9.52], [-6.29, -4.12, 9.81], [-6.29, -3.03, 11.27], [-6.29, -0.52, 11.62], [-7.86, -2.48, 11.97], [-7.86, -1.37, 13.41], [-6.29, -3.32, 13.78], [-6.28, -0.82, 14.13], [-7.87, -4.17, 15.56], [-7.87, -1.66, 15.91], [-6.3, -3.62, 16.29], [-6.32, -2.48, 17.73], [-7.88, -4.41, 18.04], [-7.9, -1.93, 18.34], [-4.71, -1.92, 7.17], [-3.14, -3.83, 7.26], [-3.14, -1.36, 7.63], [-3.14, -0.19, 9.1], [-4.71, -2.16, 9.52], [-3.14, -4.12, 9.81], [-3.14, -3.03, 11.27], [-3.14, -0.52, 11.62], [-4.71, -2.48, 11.97], [-4.71, -1.37, 13.41], [-3.15, -3.32, 13.78], [-3.14, -0.83, 14.13], [-4.72, -4.17, 15.56], [-4.71, -1.67, 15.94], [-3.16, -3.64, 16.27], [-3.17, -2.55, 17.74], [-4.76, -4.49, 18.03], [-4.73, -2.0, 18.42], [-9.43, -6.38, 7.17], [-7.86, -8.29, 7.26], [-7.85, -5.81, 7.63], [-7.86, -4.64, 9.1], [-9.43, -6.62, 9.52], [-7.86, -8.57, 9.81], [-7.86, -7.49, 11.27], [-7.86, -4.97, 11.62], [-9.43, -6.94, 11.97], [-9.43, -5.83, 13.41], [-7.86, -7.78, 13.79], [-7.86, -5.28, 14.13], [-9.42, -8.63, 15.57], [-9.42, -6.13, 15.94], [-7.85, -8.09, 16.31], [-7.83, -6.95, 17.76], [-6.26, -0.03, 18.06], [-9.41, -6.46, 18.45], [-1.57, -1.92, 7.17], [-9.43, -3.83, 7.26], [-9.43, -1.36, 7.63], [-9.43, -0.19, 9.1], [-1.57, -2.16, 9.52], [-9.43, -4.12, 9.81], [-9.43, -3.03, 11.27], [-9.43, -0.52, 11.62], [-1.57, -2.48, 11.97], [-1.57, -1.37, 13.41], [-9.43, -3.32, 13.78], [-9.43, -0.83, 14.13], [-1.58, -4.17, 15.56], [-1.59, -1.67, 15.92], [-9.44, -3.63, 16.29], [-9.45, -2.48, 17.73], [-11.0, -4.47, 18.05], [-1.63, -2.04, 18.37], [-6.28, -6.38, 7.17], [-4.71, -8.29, 7.26], [-4.71, -5.81, 7.63], [-4.71, -4.64, 9.1], [-6.29, -6.62, 9.52], [-4.72, -8.57, 9.81], [-4.71, -7.49, 11.27], [-4.72, -4.97, 11.62], [-6.29, -6.94, 11.97], [-6.29, -5.83, 13.41], [-4.72, -7.78, 13.78], [-4.72, -5.29, 14.12], [-6.29, -8.63, 15.58], [-6.29, -6.12, 15.9], [-4.71, -8.08, 16.27], [-4.7, -6.94, 17.67], [-3.09, -0.01, 18.12], [-6.25, -6.43, 18.31], [-3.14, -6.38, 7.17], [-11.0, -8.29, 7.26], [-11.0, -5.81, 7.63], [-11.0, -4.64, 9.1], [-3.14, -6.62, 9.52], [-11.0, -8.57, 9.81], [-11.0, -7.49, 11.27], [-11.0, -4.97, 11.62], [-3.14, -6.94, 11.97], [-3.14, -5.83, 13.41], [-11.0, -7.78, 13.78], [-11.0, -5.28, 14.13], [-3.14, -8.63, 15.54], [-3.14, -6.13, 15.91], [-10.98, -8.08, 16.27], [-10.97, -6.98, 17.76], [-3.14, -8.88, 17.97], [-3.11, -6.44, 18.33], [-0.78, -1.57, 30.97], [-3.91, -7.14, 31.14], [-5.5, -8.24, 28.49], [-8.64, -0.44, 28.4], [-0.78, -1.55, 25.79], [-3.92, -7.12, 25.79], [-5.54, -8.26, 23.06], [-8.61, -0.36, 23.25], [-9.69, -1.73, 20.43], [-4.51, -6.9, 20.22], [-10.21, -8.25, 30.97], [-10.2, -4.91, 31.14], [-2.35, -6.02, 28.49], [-8.64, -7.13, 28.4], [-10.21, -8.24, 25.79], [-10.21, -4.9, 25.79], [-2.43, -5.95, 23.25], [-8.81, -7.15, 23.16], [-10.87, -7.65, 20.43], [-10.09, -4.75, 20.83], [-7.06, -6.03, 30.97], [-7.06, -2.68, 31.14], [-8.64, -3.79, 28.49], [-5.49, -4.9, 28.4], [-7.07, -6.01, 25.79], [-7.07, -2.67, 25.79], [-8.57, -3.74, 23.27], [-5.48, -4.89, 22.91], [-7.56, -6.25, 20.42], [-6.57, -2.68, 20.28], [-3.92, -3.8, 30.97], [-3.91, -0.45, 31.14], [-5.5, -1.56, 28.49], [-2.35, -2.67, 28.4], [-3.92, -3.78, 25.79], [-3.92, -0.44, 25.79], [-5.5, -1.6, 23.33], [-2.27, -2.62, 23.25], [-3.37, -3.2, 20.43], [-4.55, -0.39, 20.7]], "largest_force_eV_per_A": 0.04}, "run_times": ["structure search with the learned potential PET-MAD and D3 (148 atoms): 182 s on 16 vCPUs (Intel Xeon).", "r²SCAN+rVV10 relaxation of a slab in our DFT code, 3 runs (40 to 148 atoms): 72 to 686 s each on 16 vCPUs (Intel Xeon).", "r²SCAN+rVV10 single point of a slab in our DFT code, 3 runs (40 to 148 atoms): 69 to 409 s each on 16 vCPUs (AMD EPYC, Intel Xeon)."]}